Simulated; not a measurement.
{"formula": "SrCa2Ge6", "space_group": "P6/mmm", "property": "electric field gradients and quadrupole couplings", "method": {"name": "r²SCAN", "program": "dft", "known_error": "In our tests on 74 crystals, 83 quadrupole couplings of various elements lay typically 10% from the measured ones, and within 25% four times in five, though small ones can be far off."}, "notes": ["The gradients are for atoms at rest. Vzz is the tensor's principal value of largest size. A coupling is the size of eQVzz/h, for the isotope's tabulated quadrupole moment Q (Stone, IAEA, INDC(NDS)-0833, 2021)."], "caution": "Some of these results are doubtful; see the notes after them.", "values": {"sites": {"Sr": {"Vzz_1e21_V_per_m2": 0.61, "asymmetry": 0.0, "isotope": "87Sr", "quadrupole_coupling_size_MHz": 4.48, "highest_NQR_line_MHz": 0.746}, "Ca": {"Vzz_1e21_V_per_m2": -0.26, "asymmetry": 0.0, "Vzz_axis": "along c", "isotope": "43Ca", "quadrupole_coupling_size_MHz": 0.255, "highest_NQR_line_MHz": 0.055}, "Ge": {"Vzz_1e21_V_per_m2": -6.45, "asymmetry": 0.21, "isotope": "73Ge", "quadrupole_coupling_size_MHz": 30.6, "highest_NQR_line_MHz": 5.07}}}, "structure": {"cell": {"a": 7.612, "c": 4.306}, "sites": [["Sr", "1a", 0, 0, 0], ["Ca", "2c", "1/3", "2/3", 0], ["Ge", "6k", 0.3364, 0, 0.5]], "relaxed_in": "r²SCAN", "starting_structure": "a calculated one from the Alexandria database"}, "ground_state": {"method": "r²SCAN", "program": "dft", "energy_above_hull_meV_per_atom": 141, "magnetic_order": "none"}, "notes_on_the_results": {"notes": ["At Ca, a coarser mesh of k-points changes the gradient by 7%.", "At Sr and Ge, a coarser mesh of k-points may change the gradient by up to a quarter, or by 0.04 × 10²¹ V/m² where it is small."]}, "run_times": {"this_property": ["r²SCAN single point with electric field gradients (9 atoms, 2,299 k-points): 6 s on 16 vCPUs (AMD EPYC).", "r²SCAN single point with electric field gradients (9 atoms, 1,215 k-points): 34 s on 4 vCPUs (Intel Xeon).", "Together these used 3.9 vCPU-minutes."]}}